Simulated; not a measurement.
{"formula": "Cs6H2BrF3", "space_group": "C2/m", "property": "relaxed structure and formation energy", "method": {"name": "r²SCAN+rVV10", "program": "dft"}, "notes": ["A learned potential took the relaxation's first steps, and DFT finished it. No distortion of lower symmetry was looked for, except any that an order of spins or orbitals brings, so the crystal may be unstable against one.", "The hull is built from a list of measured and predicted phases of these elements, in the same method. Most of those were relaxed by a learned potential and then loosely by DFT, which in a few left the potential's cell as it was.", "A label such as Cs1 counts that element's sites, in the structure's order.", "The formation energy is relative to bcc Cs, H₂ molecules, solid Br₂ and F₂ molecules.", "Our list of phases has no other structure of this formula, so none was compared.", "The gap in r²SCAN+rVV10 is typically 20 to 30% too narrow, by our tests."], "values": {"formation_energy_eV_per_atom": -1.858, "energy_above_hull_meV_per_atom": 45, "cohesive_energy_eV_per_atom": 2.98, "band_gap_eV": 3.63, "gap_is_direct": false, "least_direct_gap_eV": 3.71, "density_g_per_cm3": 4.13, "volume_Å3_per_atom": 31.41, "magnetic_order": "none", "dimensions_of_bonding": 3, "is_polar": false, "nearest_neighbours_Å": {"Cs–F": 2.92, "Cs–H": 3.16, "Cs–Br": 3.42}, "neighbours": {"Cs1": "3 F (2 at 3.07 and 1 at 3.09 Å) and 3 H (1 at 3.16 and 2 at 3.20 Å) [CsF₃H₃ octahedron, angles 86 to 92°]", "Cs2": "3 F (1 at 2.92 and 2 at 3.14 Å), 2 H at 3.24 Å and 1 Br at 3.42 Å [CsF₃H₂Br octahedron, uneven bonds, angles 84 to 96°]", "Cs3": "3 F (2 at 2.92 and 1 at 3.01 Å), 1 H at 3.34 Å and 2 Br at 3.42 Å [CsF₃HBr₂ octahedron, uneven bonds, angles 80 to 98°]", "H": "6 Cs at 3.16 to 3.34 Å", "Br": "6 Cs at 3.42 Å", "F1": "6 Cs (4 at 2.92 and 2 at 3.09 Å)", "F2": "6 Cs at 2.92 to 3.14 Å"}, "shortest_distances_of_other_pairs_Å": {"Cs–Cs": 3.82}, "lowest_mixture_of_other_formulas": [{"formula": "CsF", "space_group": "Fm-3m", "share_of_atoms": 0.5, "formation_energy_eV_per_atom": -2.919, "structure_is_from": "the Materials Project"}, {"formula": "CsH", "space_group": "Pm-3m", "share_of_atoms": 0.333, "formation_energy_eV_per_atom": -0.3, "structure_is_from": "the Materials Project"}, {"formula": "CsBr", "space_group": "Pm-3m", "share_of_atoms": 0.167, "formation_energy_eV_per_atom": -2.06, "structure_is_from": "the Materials Project"}], "energy_above_that_mixture_meV_per_atom": 45}, "structure": {"cell": {"a": 19.545, "b": 4.41, "c": 9.041, "beta": 104.67}, "sites": [["Cs", "4i", 0.1634, 0, 0.5893], ["Cs", "4i", 0.1805, 0, 0.0806], ["Cs", "4i", 0.4939, 0, 0.2858], ["H", "4i", 0.3305, 0, 0.6635], ["Br", "2a", 0, 0, 0], ["F", "2c", 0, 0, 0.5], ["F", "4i", 0.335, 0, 0.1736]], "relaxed_in": "r²SCAN+rVV10", "before_relaxation": {"source": "a calculated one from the Alexandria database", "space_group": "C2/m", "cell": {"a": 20.012, "b": 4.539, "c": 9.227, "beta": 104.17}, "sites": [["Cs", "4i", 0.1654, 0, 0.5862], ["Cs", "4i", 0.1794, 0, 0.0862], ["Cs", "4i", 0.4927, 0, 0.2822], ["H", "4i", 0.3295, 0, 0.6628], ["Br", "2a", 0, 0, 0], ["F", "2c", 0, 0, 0.5], ["F", "4i", 0.3324, 0, 0.177]]}}, "notes_on_the_results": {"notes": ["The CsH in the mixture lies 7 meV per atom below a measured form, which is in space group Fm-3m (COD 9008622).", "No moments survive from a start with parallel spins.", "The band gap is indirect, from a point near k = (0.42, 0.43, −0.54) to the zone-boundary point k = (1, 0, 0). The least direct gap lies at the zone-boundary point k = (0.5, 0.5, 0). Here k is in the reciprocal axes of the conventional cell."], "on_the_method": {"known_error": "On compounds with a large volume per atom in our tests, it missed measured formation enthalpies by 0.06 eV per atom and volumes by 1.7% on average. Its competing phases and elements may have used any of our builds. Put on one zero, their energies agreed within 0.13 meV per atom in nine of ten, but about one magnetic run in fifty ended in another state."}}, "run_times": {"relaxation_and_ground_state": ["The learned potential PET-MAD, first guess at the structure, which DFT may not use (12 atoms): 16 s on 4 vCPUs (AMD EPYC).", "r²SCAN+rVV10 single point (12 atoms, 24 k-points, spin-polarised): 14 s on 4 vCPUs (Intel Xeon).", "r²SCAN+rVV10 single point (12 atoms, 108 k-points): 7 s on 16 vCPUs (Intel Xeon).", "r²SCAN+rVV10 relaxation (12 atoms, 24 k-points, 6 steps): 9 s on 16 vCPUs (Intel Xeon).", "r²SCAN+rVV10 single point with band energies, 2 runs (12 atoms, 24 k-points): 5 s (bands at 42 k-points) and 14 s (bands at 66 k-points) on 16 vCPUs (Intel Xeon).", "Together these used 11 vCPU-minutes."]}}